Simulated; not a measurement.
{"formula": "BaSm2PtO5", "space_group": "P4/mbm", "property": "elastic stiffness", "method": {"name": "r²SCAN, from the stresses under strains of about 1% with the atoms relaxed, at 0 K", "program": "our DFT code", "known_error": "In our tests of r²SCAN on semiconductors and insulators without moments, the bulk modulus was typically 6% from the measured one (167 crystals), and the shear modulus 4%, mostly too high (57)."}, "notes": ["The constants are the independent ones, in Voigt's notation, with x along a and y in the plane of a and b.", "The first three moduli are a polycrystal's, as Hill's means of Reuss's and Voigt's bounds, and they give the sound speeds and the Debye temperature. The hydrostatic bulk modulus is a single crystal's, in the limit of zero pressure. The minimum conductivity is Cahill's estimate of what vibrations alone would carry in the same solid fully disordered, at high temperature, and isn't the crystal's.", "An elastically stable crystal can still have unstable vibrations.", "With 4f held in the core, any softening from those electrons' order or their response to a strain is left out. In our tests on 19 such crystals of trivalent lanthanides, eight of them elements, the bulk modulus was typically 4% from the measured one.", "The values leave out spin–orbit coupling.", "The remaining notes are on the crystal's structure and ground state.", "Sm is calculated as trivalent, with its 4f electrons held in the core, so their moment and levels are left out. Its PAW file is pslibrary's, regenerated with an added f projector that was set by agreement with VASP.", "Sm's empty 4f level may really lie below the conduction band, and narrow the gap.", "The gap in r²SCAN is usually too narrow, unless a real 4f level lies inside it.", "With spin–orbit coupling a gap in r²SCAN is usually too narrow, so it needn't be nearer the real one than the gap without.", "The ground state's values with spin–orbit coupling are our DFT code's without it, plus the changes that VASP finds in r²SCAN, since our DFT code can't add it with our PAW files that hold 4f electrons in the core."], "caution": "The crystal's structure or ground state is in some doubt; see the notes after the results.", "structure": {"cell": {"a": 6.683, "c": 5.915}, "sites": [["Ba", "2a", 0, 0, 0], ["Sm", "4h", 0.1734, 0.6734, 0.5], ["Pt", "2d", 0, 0.5, 0], ["O", "2b", 0, 0, 0.5], ["O", "8k", 0.3603, 0.8603, 0.256]], "relaxed_in": "r²SCAN", "starting_structure": "a measured one from the Crystallography Open Database"}, "values": {"bulk_modulus_GPa": 143, "shear_modulus_GPa": 62.2, "young_modulus_GPa": 163, "poisson_ratio": 0.31, "elastically_stable": true, "elastic_constants_GPa": {"C11": 214, "C12": 114, "C13": 91.2, "C33": 272, "C44": 52.6, "C66": 78.8}, "density_g_per_cm3": 8.97, "hydrostatic_bulk_modulus_GPa": 143, "bulk_modulus_bounds_GPa": [143, 144], "shear_modulus_bounds_GPa": [60.6, 63.7], "universal_anisotropy_index": 0.26, "bulk_over_shear_modulus": 2.31, "young_moduli_along_x_y_z_GPa": [146, 146, 221], "linear_compressibilities_along_x_y_z_per_TPa": [2.49, 2.49, 2.01], "longitudinal_sound_speed_km_per_s": 5.02, "transverse_sound_speed_km_per_s": 2.63, "mean_sound_speed_km_per_s": 2.94, "debye_temperature_K": 358, "minimum_lattice_thermal_conductivity_W_per_m_K": 0.96}, "ground_state": {"method": "r²SCAN", "program": "our DFT code", "energy_above_hull_meV_per_atom": 0, "magnetic_order_without_4f_moments": "none"}, "notes_on_the_results": {"notes": ["The remaining notes are on the crystal's structure and ground state.", "The ground state's band edges weren't searched for again with spin–orbit coupling, so its gap with that may be too wide."]}, "run_times": {"this_property": ["Our DFT code, r²SCAN relaxation in a fixed cell for the elastic constants, 5 runs (18 atoms, 72 k-points): from 9 s (1 step) to 18 s (4 steps) on 16 vCPUs (AMD EPYC), summing to 70 s."]}}